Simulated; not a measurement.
{"formula": "Fe2AlO4", "space_group": "Fd-3m", "property": "relaxed structure and formation energy", "method": {"name": "r²SCAN", "program": "dft", "known_error": "On oxides and halides in our tests, it missed measured formation enthalpies by 0.07 eV per atom and volumes by 1% on average. Its competing phases and elements may have used any of our builds. Put on one zero, their energies agreed within 0.13 meV per atom in nine of ten, but about one magnetic run in fifty ended in another state."}, "notes": ["A learned potential took the relaxation's first steps, and DFT finished it. No distortion of lower symmetry was looked for, except any that an order of spins or orbitals brings, so the crystal may be unstable against one.", "The hull is built from a list of measured and predicted phases of these elements, in the same method. Most of those were relaxed by a learned potential and then loosely by DFT, which in a few left the potential's cell as it was.", "In our tests the cohesive energies of 22 transition metals missed by 0.4 eV per atom on average, and a compound carries its elements' errors in proportion.", "The states at the Fermi level are averaged over about 0.1 eV.", "The formation energy is relative to ferromagnetic bcc Fe, fcc Al and O₂ molecules.", "Our list of phases has no other structure of this formula, so none was compared.", "Without a U, r²SCAN can turn an insulating oxide or halide with moments into a metal.", "r²SCAN can give a metal moments that are too large, or that the real one lacks, and can choose the wrong order.", "r²SCAN puts the magnetic metals Cr, Fe and Co too low in energy beside many of their compounds, so this crystal's energy above the hull may be too high."], "caution": "Some of these results are doubtful; see the notes after them.", "values": {"formation_energy_eV_per_atom": -2.141, "energy_above_hull_meV_per_atom": 65, "cohesive_energy_eV_per_atom": 5.61, "band_gap_eV": 0.0, "states_at_fermi_level_per_eV_per_atom": 0.47, "unenhanced_sommerfeld_coefficient_mJ_per_K2_per_mol_of_atoms": 1.11, "density_g_per_cm3": 4.77, "volume_Å3_per_atom": 10.09, "magnetic_order": "ferromagnetic", "kind_of_order_is_decided_in_this_method": true, "net_moment_μB_per_formula_unit": 9.0, "dimensions_of_bonding": 3, "is_polar": false, "nearest_neighbours_Å": {"Al–O": 1.79, "Fe–O": 2.07}, "neighbours": {"Fe": "6 O at 2.07 Å [FeO₆ octahedron]", "Al": "4 O at 1.79 Å [AlO₄ tetrahedron]", "O": "1 Al at 1.79 Å and 3 Fe at 2.07 Å"}, "shortest_distances_of_other_pairs_Å": {"Fe–Fe": 2.92, "Fe–Al": 3.43, "Al–Al": 3.58}, "lowest_mixture_of_other_formulas": [{"formula": "Fe3O4", "space_group": "Fd-3m", "share_of_atoms": 0.625, "formation_energy_eV_per_atom": -1.639, "structure_is_from": "the Materials Project"}, {"formula": "Al2O3", "space_group": "R-3c", "share_of_atoms": 0.357, "formation_energy_eV_per_atom": -3.308, "structure_is_from": "the Materials Project"}, {"formula": "Fe", "share_of_atoms": 0.018}], "energy_above_that_mixture_meV_per_atom": 65}, "structure": {"origin_choice": 2, "cell": {"a": 8.266}, "sites": [["Fe", "16c", 0, 0, 0], ["Al", "8b", 0.375, 0.375, 0.375], ["O", "32e", 0.2503, 0.2503, 0.2503]], "relaxed_in": "r²SCAN", "before_relaxation": {"source": "a calculated one from the Materials Project", "space_group": "Fd-3m", "origin_choice": 2, "cell": {"a": 8.374}, "sites": [["Fe", "16c", 0, 0, 0], ["Al", "8b", 0.375, 0.375, 0.375], ["O", "32e", 0.2505, 0.2505, 0.2505]]}}, "notes_on_the_results": {"notes": ["In r²SCAN+U the crystal comes out antiferromagnetic instead.", "Through its 6 O, Fe shares edges with 6 Fe, and corners with 6 Al. Through its 4 O, Al shares corners with 12 Fe.", "The relaxed crystal is itself among the listed phases, one from the Materials Project, and the Materials Project or the COD lists a sample in its space group.", "The Fe ions lie on a symmetry axis and, by a rough count from the net moment, may have their d level partly filled, and no run started from a Jahn–Teller distortion that alternates from ion to ion. So r²SCAN could have missed a gap that needs such a distortion, or an order of the orbitals or charges."]}, "run_times": {"relaxation_and_ground_state": ["r²SCAN single point, 9 runs: from 5 s (14 atoms, 6×6×6 k-mesh, light settings) to 1.8 min (28 atoms, 432 k-points, spin-polarised) on 4 vCPUs, summing to 4.0 min.", "r²SCAN relaxation, 3 runs: from 10 s (14 atoms, 7×7×7 k-mesh, 6 steps) to 54 s (28 atoms, 196 k-points, spin-polarised, 6 steps) on 4 vCPUs, summing to 82 s.", "r²SCAN single point (28 atoms, 108 k-points, spin-polarised, light settings): 72 s on 4 vCPUs (Intel Xeon Platinum 8488C).", "r²SCAN single point with band energies, 2 runs (14 atoms, 864 k-points, spin-polarised): 23 s (bands at 2 k-points) and 42 s (bands at 68 k-points) on 4 vCPUs (Intel Xeon).", "Together these used 31 vCPU-minutes."]}}